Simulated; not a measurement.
{"formula": "ScNiIrSi2", "space_group": "I-4m2", "property": "band gap", "method": {"name": "HSE06, without phonons or spin–orbit coupling", "program": "dft", "known_error": "In our tests HSE06 closed several narrow gaps, of up to 0.3 eV, and an optical one of 0.75 eV. A zero can also be false where the real crystal has a lower symmetry."}, "caution": "The crystal's structure or ground state is in some doubt; see the notes after the results.", "values": {"band_gap_eV": 0.0, "sizes_of_the_largest_moments_within_atomic_spheres_μB": {"Ni": 0.54}}, "structure": {"cell": {"a": 3.856, "c": 9.878}, "sites": [["Sc", "2a", 0, 0, 0], ["Ni", "2c", 0, 0.5, 0.25], ["Ir", "2d", 0, 0.5, 0.75], ["Si", "4e", 0, 0, 0.383]], "relaxed_in": "r²SCAN", "starting_structure": "a calculated one from the Open Quantum Materials Database"}, "ground_state": {"method": "r²SCAN", "program": "dft", "energy_above_hull_meV_per_atom": 33, "band_gap_eV": 0.0, "band_gap_with_spin_orbit_eV": 0.0, "magnetic_order": "antiferromagnetic"}, "notes_on_the_results": {"notes": ["The remaining notes are on the crystal's structure and ground state.", "DFT often gives a metal weak moments that the real one lacks, so this one's may not be real."]}, "run_times": {"this_property": ["HSE06 single point with band energies (10 atoms, 5×5×5 k-mesh, bands at 9 k-points, spin-polarised): 83 s on 16 vCPUs (AMD EPYC)."]}}